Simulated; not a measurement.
{"formula": "K3Ho2ScTe6", "space_group": "C2/m", "property": "refractive index and optical absorption", "method": {"name": "r²SCAN+rVV10 by independent particles, moved to HSE06's gap, without excitons, local fields, phonons or spin–orbit coupling", "program": "our DFT code", "known_error": "We have no test with 4f electrons held in the core, and in our tests on 54 other crystals with direct gaps over 1.2 eV, it missed the refractive index measured below the gap by 3% on average."}, "notes": ["If p, d or f levels of Te form a band edge, spin–orbit coupling mixes them, which can brighten a weak or forbidden transition, though not one that parity forbids, and can shrink the spread between polarisations. The 4f electrons of Ho are held in the core, so every transition from or to them is missing, and the real crystal can absorb light below these onsets.", "The onsets share the error of HSE06's gap. In our tests on six semiconductors with 4f electrons in the core, HSE06's gap was narrower than the measured one, mostly an edge of absorption, by 0.35 eV on average and by up to 0.6.", "The remaining notes are on the crystal's structure and ground state.", "Ho is calculated as trivalent, with its 4f electrons held in the core, so their moment and levels are left out. Its PAW file is pslibrary's, regenerated with an added f projector that was set by agreement with VASP.", "The gap in r²SCAN+rVV10 is typically 20 to 30% too narrow, by our tests.", "With spin–orbit coupling a gap in r²SCAN+rVV10 is usually too narrow, so it needn't be nearer the real one than the gap without.", "The ground state's values with spin–orbit coupling are our DFT code's without it, plus the changes that VASP finds in r²SCAN, since our DFT code can't add it with our PAW files that hold 4f electrons in the core."], "caution": "Some of these results are doubtful; see the notes after them.", "structure": {"cell": {"a": 7.595, "b": 13.154, "c": 8.474, "beta": 107.41}, "sites": [["K", "2a", 0, 0, 0], ["K", "4g", 0, 0.3301, 0], ["Ho", "4h", 0, 0.1662, 0.5], ["Sc", "2d", 0, 0.5, 0.5], ["Te", "4i", 0.2458, 0, 0.7079], ["Te", "8j", 0.2308, 0.338, 0.7067]], "relaxed_in": "r²SCAN+rVV10", "starting_structure": "a calculated one from the Alexandria database"}, "values": {"refractive_index_at_long_wavelengths": 2.5, "electronic_permittivity": 6.27, "refractive_index_at_589_nm": 2.8, "refractive_index_at_589_nm_by_polarisation": {"perpendicular to the ab plane": 2.57, "along b": 2.91, "along a": 2.91}, "birefringence_at_long_wavelengths": 0.19, "birefringence_at_589_nm": 0.345, "abbe_number": null, "onset_of_direct_absorption_at_1_per_μm_eV": 2.62, "onset_above_band_gap_eV": 0.83, "onset_of_direct_absorption_at_10_per_μm_eV": 2.77, "direct_absorption_at_589_nm_per_μm": 0, "efficiency_of_an_ideal_solar_cell_0.5_μm_thick_by_direct_absorption_percent": 6.7}, "ground_state": {"method": "r²SCAN+rVV10", "program": "our DFT code", "energy_above_hull_meV_per_atom": 4, "magnetic_order_without_4f_moments": "none"}, "notes_on_the_results": {"notes": ["Every transition is moved up by 0.64 eV, which makes the least direct gap 2.55 eV, as in HSE06. The band gap in HSE06 is 1.79 eV, and without phonons nothing is absorbed between the two.", "The transition across r²SCAN+rVV10's least direct gap, at Γ, is weak: its Kane energy 2|p|²/m is 0.35 eV, as a mean over polarisations. That is summed over the 2 transitions within about 0.03 eV of the lowest. The first transition at that point whose mean Kane energy is 1 eV or more lies 0.10 eV higher.", "Some polarisation reaches 1 per μm at 2.60 eV, and at 2.90 eV all of them do, a spread of 0.30 eV. The first polarisation lies along b and the last perpendicular to the ab plane, 90° apart.", "Up to 10 eV, the mean ε₂, smoothed by 0.1 eV, has peaks of 8.3 at 3.3 eV, 6.1 at 4.3 eV, 7.3 at 5.5 eV and 8.1 at 6.5 eV.", "The mean index rises by 0.4167 from 656 to 486 nm, for an Abbe number of 4.3, which doesn't count, since the crystal absorbs at or near those wavelengths.", "Sunlight (AM1.5G) offers 19.9 mA/cm² above the band gap of 1.79 eV, of which a film 500 nm thick on a mirror, with no reflection at its front, absorbs 5.0 by direct transitions. With only the radiative loss of a perfect absorber with that gap, a film's efficiency would be 6.7%. With so indirect a gap a real film also absorbs with a phonon's help, as silicon does, and could be far more efficient.", "Spin–orbit coupling, which is left out, narrows the least direct gap by an estimated 0.30 eV, and may move the onsets by as much. A solar cell's efficiency could be far from this one.", "The remaining notes are on the crystal's structure and ground state.", "The ground state's band edges weren't searched for again with spin–orbit coupling, so its gap with that may be too wide."]}, "run_times": {"this_property": ["Our DFT code, HSE06 single point with band energies (12 atoms, 36 k-points, bands at 4 k-points): 5.0 min on 16 vCPUs (Intel Xeon).", "Our DFT code, r²SCAN+rVV10 single point with independent-particle optics (12 atoms, 45 k-points, 163 bands, k·p interpolation between the k-points): 2.4 min on 4 vCPUs (Intel Xeon).", "Our DFT code, r²SCAN+rVV10 single point with independent-particle optics (12 atoms, 45 k-points, 1 k-point for the optics, 40 empty bands): 63 s on 4 vCPUs (Intel Xeon).", "Together these used 93 vCPU-minutes."]}}